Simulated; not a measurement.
{"formula": "Cs2CuMnI6", "space_group": "I4/mmm", "property": "effective masses", "method": {"name": "r²SCAN+U+rVV10 without spin–orbit coupling or phonons, as the bare bands' conductivity masses, averaged over each edge's carriers at 300 K", "program": "The DFT code and BoltzTraP2 26.3.1", "known_error": "We have no test on magnets, whose masses depend strongly on the functional and the U."}, "notes": ["A carrier's mass is the harmonic mean over directions.", "The distance to the next band is the least at one k-point, among the states within 0.1 eV of the edge.", "A density-of-states mass is that of one band with both spins which would hold as many carriers.", "The moments are held in their order, which a real crystal may have lost at 300 K. Another order, even of nearly the same energy, can halve or double a heavy mass.", "These masses can depend strongly on the U, and with the same U two codes differed by a quarter in one of our tests. Real carriers in such a crystal may hop as small polarons, which are left out.", "Coordinates of k are in the reciprocal axes of the conventional cell.", "The remaining notes are on the crystal's structure and ground state.", "r²SCAN binds monovalent Cu in halides too weakly against divalent Cu and the metal, by 0.3 to 0.5 eV for each Cu atom in our tests against measurement. So it makes the real CuCl, CuBr and CuI unstable, and halides with less Cu too stable.", "The ground state's two gaps alone don't show whether spin–orbit coupling has inverted the bands.", "In our tests on five chlorides and bromides, the gap in r²SCAN with a U was up to 1.5 eV too narrow.", "With spin–orbit coupling a gap in r²SCAN+U+rVV10 is usually too narrow, unless the bands are inverted, so it needn't be nearer the real one than the gap without.", "r²SCAN+U+rVV10 can choose the wrong magnetic order, or give one to a crystal that really has none."], "caution": "Some of these results are doubtful; see the notes after them.", "structure": {"cell": {"a": 7.974, "c": 11.856}, "sites": [["Cs", "4d", 0, 0.5, 0.25], ["Cu", "2a", 0, 0, 0], ["Mn", "2b", 0, 0, 0.5], ["I", "4e", 0, 0, 0.2699], ["I", "8h", 0.2368, 0.2368, 0]], "relaxed_in": "r²SCAN+U+rVV10 (U = 1.7 eV on Mn)", "starting_structure": "a calculated one from the Alexandria database"}, "values": {"electron_mass_mₑ": 0.9, "electron_masses_by_direction_mₑ": {"in the ab plane": 0.61, "along c": 16}, "electron_density_of_states_mass_mₑ": 2.3, "effective_density_of_conduction_states_at_300_K_per_cm3": 8.9e+19, "conduction_bottom_at": "near k = (0.49, 0, 0)", "distance_to_the_next_conduction_band_of_its_spin_eV": 2.11, "distance_to_the_conduction_bottom_of_the_other_spin_eV": 1.71, "hole_mass_mₑ": 0.83, "hole_masses_by_direction_mₑ": {"in the ab plane": 0.57, "along c": 8.9}, "hole_density_of_states_mass_mₑ": 1.5, "effective_density_of_valence_states_at_300_K_per_cm3": 4.8e+19, "valence_top_at": "Γ", "distance_to_the_next_valence_band_of_its_spin_eV": 0.01, "distance_to_the_valence_top_of_the_other_spin_eV": 0.03}, "ground_state": {"method": "r²SCAN+U+rVV10", "program": "dft", "energy_above_hull_meV_per_atom": 44, "magnetic_order": "ferrimagnetic"}, "notes_on_the_results": {"notes": ["Spin–orbit coupling, which is left out, takes much of r²SCAN+U+rVV10's gap, so the real masses may be far from these, and even several times lighter.", "The gap of these bands, 0.30 eV, is well under HSE06's, 0.71, but HSE06 can overstate the gaps of such compounds, so either may be the nearer.", "The real crystal may be a metal, without these band edges.", "The remaining notes are on the crystal's structure and ground state.", "The crystal's relaxation moved far from the starting structure."]}, "run_times": {"this_property": ["r²SCAN+U+rVV10 single point with band energies, 7 runs (10 atoms, 5×5×5 k-mesh, spin-polarised): from 16 s (bands at 1 k-point) to 86 s (bands at 320 k-points) on 16 vCPUs, summing to 6.0 min.", "BoltzTraP2, band interpolation and Boltzmann transport (10 atoms, 10 bands, 723 irreducible k-points): 26 s on 4 vCPUs (AMD EPYC).", "Together these used 99 vCPU-minutes."]}}